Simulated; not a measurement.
{"step": "CH3CH(CH3)NCHCHNC(CH2)CH3* → CH3CH(CH3)NCH* + CH3C(CH2)NCH*", "face": "NiSi(010)", "about": "Part of a network of reactions for the thermal atomic layer deposition of NiSi on itself. The slab was cut from the crystal at rev-vdW-DF2's lattice (a = 5.156, b = 3.364, c = 5.600 Å), and is 6.7 Å thick, with its lowest 40% of atoms held and Ni and Si outermost. In rev-vdW-DF2 its surface energy is 16% above that of the lowest face that was tried, (111), at chemical potentials midway between those of the film's equilibria with its two neighbouring solids. In rev-vdW-DF2's tests of this slab with Cl, CO and an adatom, a finer k-mesh than the energies' moved an energy of adsorption by up to 0.01 eV (0.9%), a wider cell (where the site was the same) by 0.05 eV (3.9%), and more held layers by 0.03 eV (2.3%), where the percentages are of those energies' mean size. Large adsorbates in the wide cell also shift the top atoms sideways, by up to 0.5 Å, which those tests don't cover. ", "method": "Plane-wave PAW DFT in our DFT code. rev-vdW-DF2 made the structures and vibrations, from starts that learned potentials proposed, and r²SCAN+rVV10, optB88-vdW and RPBE are single points on those structures. optB88-vdW is close kin to rev-vdW-DF2, so their agreement shows little, and RPBE has no dispersion, so it binds large fragments too weakly. A star marks what is adsorbed. Each fragment is alone in its cell on a clean face, where a film that grows is crowded and rough. Energies are electronic, with no zero-point energy unless they say so. The slab is Ni60Si60, with its lowest 48 atoms held, in a cell of 1.73 nm² by 25 Å, with a dipole correction. Its k-mesh is 2×2 shifted for structures and 3×3 shifted for energies, which are extrapolated from a Gaussian smearing of 0.2 eV. Each energy had a search for lower electronic states. rev-vdW-DF2's also tested for a magnet, and the other methods have spin only where it found one. Wavenumbers are with the slab held still, so by the reduced mass the stretch of a bond to one of its atoms is too low, by up to about half where that atom is much the lighter. Reactants and products are each at their lowest found, and apart, from runs that aren't among those timed here. Free molecules and solids were relaxed in rev-vdW-DF2 too, in cells and meshes of their own, and each method has one cutoff for them and the slab. Atoms count as bonded within 1.22 times the sum of their covalent radii plus 0.1 Å, and hollows of different stacking aren't told apart.", "search": "The learned potential PET-MAD began 18 scans and 40 guesses with the bonds half made, and refined the lowest, which it also tried at 24 other places. Another learned potential climbed from 32 copies of the lowest tops. DFT tried 2 of the lowest paths, and a lower one may exist. Moves between sites and conformers are taken to be faster than the step. One calculator jumped between all these structures, which is the likely cause of any warning on its trajectory's energy.", "known_errors": ["Against 15 barriers of small molecules on Ru, Rh, Ir and NiAl, derived from measurements (three are those of functionals that match molecular beams, one of them RPBE), the mean absolute error was 0.41 eV (46% of the mean size) in rev-vdW-DF2, 0.50 (55%) in r²SCAN+rVV10, 0.35 (39%) in optB88-vdW and 0.16 (18%) in RPBE. On average rev-vdW-DF2 put the 7 from the gas 0.56 eV (77%) too low, the 5 splittings on the surface 0.29 eV (31%) too low and the 3 recombinations 0.28 eV (22%) too high. In rev-vdW-DF2, 29 differences between them of over 0.2 eV (0.87 on average) were 58% off, and 86% had the right sign. So rev-vdW-DF2 missed our pass mark (0.2 eV and 25%, with differences under 50% off and 85% right in sign). RPBE met it. Trends between faces are barely tested. No measured case had a halogen, a precursor or a large ligand, or was on Mo or a silicide.", "A random 162 steps were searched again on PET-MAD alone, about three times as hard and from another seed. In rev-vdW-DF2 its top was over 0.1 eV lower (about 14% of a typical barrier) in 24, and that much higher in 11. Only 10 of the lower ones were converged saddles that lead to the products, and those were at most 0.5 eV lower.", "As a test of the program alone, VASP made r²SCAN+rVV10 single points on the same structures for 1099 steps of smaller fragments without spin. Its barriers differed from our DFT code's by a mean 0.004 eV (0.6% of their mean size), and by at most 0.03."], "outcome": "The top is a saddle that was converged on DFT's forces, with a negative curvature along its mode. DFT relaxations from its two sides gave the structures before and after it. Those could stop at 0.05 eV/Å, so either may be a shelf and no true minimum.", "top_above_the_reactants_eV": {"rev-vdW-DF2": 1.43, "r²SCAN+rVV10": 1.47, "optB88-vdW": 1.39, "RPBE": 1.64, "range": "0.25 eV, 17% of their mean size (0.08 eV without RPBE)"}, "top_above_the_free_molecule_eV": {"rev-vdW-DF2": -2.75, "r²SCAN+rVV10": -3.27, "optB88-vdW": -2.76, "RPBE": -0.45, "range": "2.82 eV, 122% of their mean size (0.52 eV without RPBE)", "signs": "agree"}, "reaction_energy_eV": {"rev-vdW-DF2": -0.05, "r²SCAN+rVV10": -0.23, "optB88-vdW": -0.06, "RPBE": 0.04, "range": "0.27 eV, of values near zero (0.18 eV without RPBE)", "signs": "differ, but only by RPBE's"}, "rates": {"about": "By transition-state theory, at kT/h over the highest in free energy of the top and the two sides, with no tunnelling, diffusion or count of equivalent paths. Where two fragments meet, a constant is per site, and is to be multiplied by both coverages. The adsorbate's atoms vibrate harmonically on a rigid slab, with imaginary modes and those under 50 cm⁻¹ raised to that, which understates the entropy of what is loosely bound.", "°C": [200, 300, 400], "forward": {"rev-vdW-DF2_zero_point_change_to_the_top_eV": -0.13, "rev-vdW-DF2_prefactor_over_the_top_at_300_°C_per_s": "8.4e+12", "log10_rate_constant_per_s": {"rev-vdW-DF2": [-1.0, 1.5, 3.2], "r²SCAN+rVV10": [-1.5, 1.1, 2.9], "optB88-vdW": [-0.6, 1.8, 3.5], "RPBE": [-3.3, -0.4, 1.6], "range": [2.7, 2.2, 1.9], "range_without_RPBE": [0.9, 0.7, 0.6]}}, "backward": {"rev-vdW-DF2_zero_point_change_to_the_top_eV": -0.05, "rev-vdW-DF2_prefactor_over_the_top_at_300_°C_per_s": "4.1e+12", "log10_rate_constant_per_s": {"rev-vdW-DF2": [-2.7, 0.0, 1.9], "r²SCAN+rVV10": [-5.0, -1.9, 0.3], "optB88-vdW": [-2.4, 0.2, 2.1], "RPBE": [-4.0, -1.1, 1.0], "range": [2.6, 2.1, 1.8], "range_without_RPBE": [2.6, 2.1, 1.8]}}, "from_the_gas": {"about": "Of an ideal gas that is trapped at every collision, and then either leaves or takes this step, on 15 sites a nm².", "collisions_per_site_and_s_at_10_Pa": [6900.0, 6200.0, 5800.0], "log10_chance_per_collision": {"rev-vdW-DF2": [0.0, 0.0, 0.0], "r²SCAN+rVV10": [0.0, 0.0, 0.0], "optB88-vdW": [0.0, 0.0, 0.0], "RPBE": [-3.1, -3.9, -4.5], "range": [3.1, 3.9, 4.5], "range_without_RPBE": [0.0, 0.0, 0.0]}}}, "in_rev-vdW-DF2": {"apart": {"CH3CH(CH3)NCHCHNC(CH2)CH3*": "C to 1 Si (×2); N to 1 Si; N to 1 Ni", "CH3CH(CH3)NCH*": "C to 1 Si; N to 1 Si", "CH3C(CH2)NCH*": "C to 1 Ni and 1 Si; N to 1 Si; C to 1 Si"}, "along_the_path": {"before": {"eV_against_the_top_on_the_structures_mesh": -0.78, "parting_C10–C12_Å": 1.59, "bonded": "C to 1 Si (×3); N to 2 Ni; N to 1 Si"}, "top": {"eV_against_the_top_on_the_structures_mesh": 0.0, "parting_C10–C12_Å": 2.62, "bonded": "C to 1 Si (×3); N to 2 Ni; N to 1 Si"}, "after": {"eV_against_the_top_on_the_structures_mesh": -0.26, "parting_C10–C12_Å": 2.74, "bonded": "C to 1 Si (×2); N to 1 Ni; C to 2 Si; N to 1 Si"}}, "at_the_top": {"bonds_to_the_slab_Å": {"C1–Si(s)": [1.95], "N9–Ni(s)": [2.05, 2.22], "C10–Si(s)": [1.91], "C12–Si(s)": [1.88], "N14–Si(s)": [1.87]}, "own_bonds_Å": {"C1–C4": 1.5, "C4–C5": 1.5, "C4–N9": 1.34, "N9–C10": 1.43, "C12–N14": 1.32, "N14–C15": 1.49, "C15–C17": 1.52, "C15–C21": 1.53}, "bader_charge_e": -2.53, "bader_charges_e": {"C1": -0.58, "C4": 0.48, "C5": 0.02, "N9": -1.14, "C10": -0.43, "C12": -0.08, "N14": -1.39, "C15": 0.33, "C17": 0.01, "C21": 0.02}, "work_function_eV": {"clean": 5.02, "with_it": 3.98}, "d_band_centre_of_the_bonded_atoms_when_clean_eV": -1.76, "largest_move_of_a_slab_atom_Å": 0.19, "wavenumbers_cm-1": "29 67 79 92 110 132 154 162 202 233 244 271 279 291 334 358 391 410 457 487 501 543 580 602 678 688 698 789 806 843 906 912 929 943 960 995 1054 1098 1106 1113 1158 1158 1228 1245 1299 1341 1344 1349 1360 1362 1379 1394 1420 1422 1426 1437 1439 1448 2909 2912 2918 2922 2932 2979 2980 2988 2997 3000 3002 3013 3025 3028", "structure_Å": "C1 0.00 0.00 1.91; H2 0.63 0.86 2.21; H3 0.36 -0.89 2.44; C4 -1.46 0.24 2.16; C5 -2.16 -0.49 3.26; H6 -3.22 -0.65 3.03; H7 -2.11 0.09 4.21; H8 -1.68 -1.46 3.45; N9 -2.10 1.11 1.37; C10 -3.48 1.45 1.49; H11 -3.89 1.49 2.50; C12 -3.10 4.03 1.66; H13 -3.63 4.10 2.63; N14 -1.81 4.34 1.68; C15 -1.14 4.61 2.98; H16 -1.95 4.81 3.70; C17 -0.24 5.85 2.90; H18 -0.82 6.74 2.62; H19 0.23 6.03 3.87; H20 0.56 5.70 2.15; C21 -0.35 3.39 3.45; H22 0.45 3.15 2.73; H23 -1.01 2.51 3.54; H24 0.11 3.59 4.43; Si(s) 0.10 -0.14 -0.03; Ni(s) -2.19 -0.38 -0.27; Ni(s) -1.03 1.88 -0.20; Si(s) -4.32 0.52 0.04; Si(s) -4.10 3.67 0.12; Si(s) -0.94 4.12 0.05"}}, "notes": ["Whatever has over nine atoms other than H is in a wider cell than the rest. Each energy is taken against its own cell's clean slab.", "No barrier was sought between the gas and its adsorbed state."], "doubts": ["Some of these results are doubtful; see the notes after them."], "notes_on_the_results": {"doubts": ["On a rigid slab the saddle has no imaginary mode, so its lowest one is left out of the rates."]}, "run_times": ["a search for a fragment's poses with the learned potential PET-MAD (144 atoms): 1,748 s on 16 vCPUs (AMD EPYC).", "a search for a step's saddles with the learned potential PET-MAD (144 atoms): 1,475 s on 16 vCPUs (AMD EPYC).", "rev-vdW-DF2 search for a saddle and its ends in our DFT code, with the learned potential PET-MAD choosing the steps (144 atoms): 1,470 s on 16 vCPUs (AMD EPYC).", "rev-vdW-DF2 relaxation of a slab in our DFT code (120 atoms): 128 s on 16 vCPUs (Intel Xeon).", "rev-vdW-DF2 single point on a slab in our DFT code, with a search for lower electronic states, 3 runs (120 to 144 atoms): 95 to 1,062 s each on 16 vCPUs (Intel Xeon).", "r²SCAN+rVV10 single point on a slab in our DFT code, with a search for lower electronic states, 2 runs (120 to 144 atoms): 472 to 1,319 s each on 16 vCPUs (Intel Xeon).", "optB88-vdW single point on a slab in our DFT code, with a search for lower electronic states, 2 runs (120 to 144 atoms): 115 to 124 s each on 16 vCPUs (AMD EPYC).", "RPBE single point on a slab in our DFT code, with a search for lower electronic states, 2 runs (120 to 144 atoms): 119 to 395 s each on 16 vCPUs (Intel Xeon).", "searches for saddles and their ends with a learned potential, and not DFT (144 atoms): 35 s on one shared H100.", "rev-vdW-DF2 force constants of an adsorbate by finite differences in our DFT code, 4 runs (144 atoms): 1,989 to 5,223 s each on 16 vCPUs (Intel Xeon)."]}